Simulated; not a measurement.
{"material": "amorphous SiO₂/largely crystalline HfO₂ with an oxide layer of 50% Be and 50% P", "family": "dipole layers between amorphous silica and largely crystalline hafnia", "design": {"dopant": "Be", "codopant": "P", "share": 50}, "added_cations_1e14_per_cm2": {"Be": 3.63, "P": 3.63}, "method": "Learned potentials made this structure. NEP89 quenched the two films, and PET-MAD relaxed them, and then, with every mass set to 25 u, melted the middle of the stack at 5000 K, held it at 3200 K for 4.5 ps, cooled it to 1400 K in 9 ps and then to 100 K, and relaxed it. r²SCAN at 500 eV (PAW, Γ point, dipole correction) then relaxed it for up to 12 steps, towards 0.12 eV/Å. Atoms tagged 0 stayed where the potentials put them, and those tagged 2 moved as one body. The undoped stacks' and crystalline oxides' values were calculated beforehand in the DFT code, with the same PAW files. A threshold shift is the vacuum step of a blank, which is the same stack with a layer of HfO₂, less this stack's. In trials with P alone, no chain of bonds joined the silica to the hafnia in 3 of 16 cells. The shift of such a cell is that of two separate faces with the oxide between them, and not of a bonded gate stack.", "check_against_measurements": "This method missed its check: for six elements, differences between mean shifts were 0.32 V off, where 0.25 was allowed and predicting no change gives 0.44. That supports a large change's direction, and not its size. The other quantities are unchecked. No measured shift was compared for Be. No measured shift was compared for P.", "limits": "There is no silicon channel, gate metal or fixed charge, and the layer was put at the interface by hand. The potentials have no explicit long-range electrostatics. PET-MAD's energies favour large dipoles more than r²SCAN's do, so it probably exaggerates differences between layers. The slab's free faces can set its gap. The melt's height is fixed by an assumed volume for each oxide, which the added thickness mostly repeats.", "note": "This is one small glass. Its step scatters from glass to glass by 0.6 to 1.2 V, depending on the layer, so only the mean of many is a prediction. A state's shares are as the DFT code divides it among the atoms, and another division would give other shares.", "zero_of_the_shifts": "The blank only adds HfO₂ to HfO₂, which should shift nothing, yet its vacuum step lies 0.26 ± 0.05 V from that of the stack with no layer, for an unknown cause. So the zero of these shifts is unsure by about that much, and those from the blank were mostly more negative than the measured ones. This layer's mean shift is negative from the blank and positive from the stack with no layer, so the calculation doesn't show which way it moves a threshold.", "threshold_shift_of_all_cells_V": {"mean": -0.254, "standard_error": 0.106, "cells": 126, "mean_from_the_stack_with_no_layer": 0.026}, "r2SCAN": {"vacuum_step_hafnia_less_silica_eV": 0.254, "slab_gap_eV": 3.919, "highest_filled_state_shares": {"O": 0.95, "Si": 0.0, "Hf": 0.03, "Be": 0.0, "P": 0.02}, "lowest_empty_state_shares": {"O": 0.7, "Si": 0.29, "Hf": 0.0, "Be": 0.01, "P": 0.0}, "threshold_shift_V": -1.05, "largest_force_left_eV_per_angstrom": 0.085, "dopants": {"Be": {"effective_coordination_number": 2.97, "oxygen_bond_angstrom": 1.567, "share_of_its_oxygens_on_Si": 0.15, "share_of_its_oxygens_on_Hf": 0.54}, "P": {"effective_coordination_number": 3.89, "oxygen_bond_angstrom": 1.533, "share_of_its_oxygens_on_Si": 0.07, "share_of_its_oxygens_on_Hf": 0.53}}, "Si_O_Si_bridges": 47, "oxygens_on_one_Si": 2, "O_O_bonds": 0}, "structure_from_the_learned_potentials": {"cell_angstrom": [10.5, 10.5, 29.0], "elements": "O Si O O Si O O O Si O O O Si Si O O Si O O Si Si Si O O O O O O O Si Si O O Si O Si Si O Si O O O O O O O Si O O Si O Si O Si O Si O O O Si O O O Si O O Si Si O O O O O O Hf O O Hf O Hf O Hf O O Hf O O O O O O Hf O O Hf Hf O O Hf O Hf O O O O O O Hf Hf Hf O Hf O Hf Hf O Hf O O O O Hf O O O Hf Hf O O Hf O O O Hf O O Hf O O O Hf O O O O Be O O P O O P O O P O O Be O O O P O Be O Be", "tags": "1110100111100111100000000110110111001101000010001111101001101001000010112221222212112121221121211111221121111122211211221122122112221211122212211111111111111111111111", "positions_angstrom": [[0.325, 8.472, 12.384], [9.613, 9.544, 12.058], [5.97, 6.175, 9.152], [5.727, 4.44, 7.35], [4.073, 8.168, 11.654], [9.86, 3.636, 5.951], [4.069, 10.345, 7.689], [7.555, 7.777, 10.583], [0.741, 1.583, 11.896], [6.913, 3.897, 9.735], [5.521, 8.171, 12.347], [3.89, 1.062, 5.347], [5.192, 7.603, 6.135], [5.856, 1.933, 11.023], [0.981, 4.66, 9.977], [3.241, 5.727, 9.151], [1.638, 5.968, 9.246], [2.062, 2.992, 5.699], [9.553, 6.292, 6.109], [6.739, 4.906, 8.508], [4.602, 10.347, 6.144], [10.162, 10.208, 6.577], [0.714, 2.523, 7.887], [4.682, 3.587, 5.263], [3.867, 2.398, 7.605], [7.332, 6.594, 13.173], [2.282, 1.285, 12.274], [0.279, 1.008, 5.779], [8.924, 2.319, 9.144], [8.451, 8.61, 9.458], [3.622, 2.554, 5.986], [1.318, 7.264, 10.202], [4.973, 0.838, 11.82], [7.175, 7.861, 12.213], [6.201, 0.14, 6.312], [4.479, 6.776, 8.978], [1.156, 7.248, 11.805], [0.591, 1.47, 10.295], [4.22, 1.172, 8.631], [3.2, 0.88, 9.862], [7.399, 4.626, 5.375], [4.439, 8.884, 5.437], [8.222, 4.952, 7.822], [5.248, 6.187, 5.34], [5.57, 1.629, 9.442], [1.017, 6.368, 7.816], [5.783, 4.693, 5.758], [9.318, 7.638, 8.444], [0.487, 5.819, 12.218], [0.173, 4.453, 11.387], [3.217, 9.499, 11.817], [3.418, 0.536, 11.431], [10.174, 0.515, 12.505], [8.778, 4.847, 6.275], [8.184, 9.08, 12.696], [7.301, 9.563, 6.814], [8.658, 9.953, 6.036], [0.57, 3.157, 12.28], [2.825, 7.158, 12.288], [10.303, 7.266, 7.2], [7.454, 1.99, 11.284], [10.142, 0.188, 8.131], [4.367, 7.405, 7.505], [8.183, 3.107, 10.324], [7.586, 9.566, 8.417], [0.325, 8.695, 6.546], [10.347, 1.604, 8.898], [0.586, 2.57, 6.271], [9.106, 4.198, 11.069], [6.732, 8.081, 6.412], [9.401, 9.519, 10.43], [4.273, 7.903, 10.095], [8.825, 9.43, 21.723], [5.325, 6.707, 21.922], [1.826, 8.181, 23.308], [7.046, 5.023, 19.935], [3.567, 1.785, 23.732], [0.072, 0.344, 22.202], [5.318, 4.177, 21.726], [0.072, 5.593, 22.209], [1.968, 6.095, 14.43], [5.327, 8.18, 23.312], [7.148, 7.862, 19.697], [8.626, 2.226, 18.804], [7.073, 0.343, 22.209], [7.132, 2.594, 16.576], [7.071, 1.782, 23.737], [7.283, 10.109, 16.442], [0.075, 9.476, 23.675], [1.823, 6.706, 21.92], [10.424, 2.015, 16.344], [7.051, 1.094, 17.953], [1.822, 1.457, 21.916], [5.276, 7.54, 18.038], [8.819, 2.929, 23.313], [1.816, 9.218, 19.557], [3.62, 0.153, 20.089], [10.282, 5.503, 20.199], [5.795, 3.854, 16.236], [5.413, 4.92, 17.924], [1.82, 2.928, 23.309], [7.078, 9.476, 23.685], [1.874, 7.725, 18.044], [9.141, 10.326, 17.91], [3.575, 7.037, 23.732], [3.551, 8.141, 19.81], [3.957, 5.565, 20.121], [5.13, 3.97, 19.728], [0.111, 1.462, 18.484], [3.474, 6.527, 18.432], [0.072, 1.782, 23.733], [3.573, 5.593, 22.207], [8.824, 6.707, 21.921], [3.65, 1.413, 18.42], [8.97, 4.07, 19.634], [8.822, 1.46, 21.92], [0.294, 6.394, 18.452], [10.48, 8.098, 19.606], [3.577, 9.479, 23.683], [0.076, 7.034, 23.736], [8.408, 8.069, 17.504], [8.746, 9.119, 19.657], [5.33, 9.427, 21.727], [5.323, 1.456, 21.923], [5.638, 2.259, 18.875], [8.826, 8.18, 23.31], [7.072, 5.592, 22.21], [1.848, 5.215, 18.876], [5.164, 10.465, 18.023], [3.572, 0.343, 22.206], [7.063, 4.225, 23.686], [1.829, 9.428, 21.722], [1.85, 0.223, 18.228], [5.319, 2.931, 23.311], [7.125, 10.493, 19.894], [0.012, 0.13, 20.085], [5.324, 9.107, 19.508], [8.814, 4.179, 21.728], [7.077, 7.033, 23.737], [1.82, 4.178, 21.726], [7.02, 6.432, 18.07], [0.065, 4.225, 23.683], [3.568, 4.228, 23.684], [8.881, 5.428, 18.116], [3.278, 3.015, 19.644], [1.834, 3.872, 19.852], [0.403, 3.064, 19.614], [5.316, 3.35, 11.729], [1.804, 5.39, 15.77], [1.929, 2.562, 17.519], [6.002, 4.336, 14.055], [8.63, 9.39, 16.635], [3.878, 4.891, 12.892], [2.188, 1.534, 15.202], [1.353, 2.44, 16.1], [4.333, 2.411, 16.474], [9.589, 9.248, 15.546], [3.65, 2.039, 15.173], [4.289, 2.592, 13.881], [6.82, 5.746, 15.949], [1.524, 3.856, 15.368], [4.863, 3.776, 13.148], [0.558, 5.866, 16.451], [2.937, 5.954, 13.326], [3.136, 5.497, 16.504], [6.895, 5.829, 14.406]]}, "structure_after_r2SCAN": {"cell_angstrom": [10.5, 10.5, 29.0], "elements": "O Si O O Si O O O Si O O O Si Si O O Si O O Si Si Si O O O O O O O Si Si O O Si O Si Si O Si O O O O O O O Si O O Si O Si O Si O Si O O O Si O O O Si O O Si Si O O O O O O Hf O O Hf O Hf O Hf O O Hf O O O O O O Hf O O Hf Hf O O Hf O Hf O O O O O O Hf Hf Hf O Hf O Hf Hf O Hf O O O O Hf O O O Hf Hf O O Hf O O O Hf O O Hf O O O Hf O O O O Be O O P O O P O O P O O Be O O O P O Be O Be", "tags": "1110100111100111100000000110110111001101000010001111101001101001000010112221222212112121221121211111221121111122211211221122122112221211122212211111111111111111111111", "positions_angstrom": [[0.364, 8.526, 12.361], [9.625, 9.568, 12.059], [5.968, 6.167, 9.152], [5.727, 4.44, 7.35], [4.109, 8.215, 11.624], [9.86, 3.636, 5.951], [4.069, 10.345, 7.689], [7.571, 7.786, 10.559], [0.722, 1.616, 11.9], [6.923, 3.868, 9.696], [5.559, 8.218, 12.308], [3.89, 1.062, 5.347], [5.192, 7.603, 6.135], [5.864, 1.985, 11.003], [0.98, 4.681, 9.98], [3.24, 5.735, 9.154], [1.637, 5.988, 9.257], [2.062, 2.992, 5.699], [9.553, 6.292, 6.109], [6.739, 4.906, 8.508], [4.602, 10.347, 6.144], [10.162, 10.208, 6.577], [0.714, 2.523, 7.887], [4.682, 3.587, 5.263], [3.867, 2.398, 7.605], [7.398, 6.58, 13.093], [2.256, 1.307, 12.267], [0.279, 1.008, 5.779], [8.922, 2.316, 9.117], [8.467, 8.624, 9.459], [3.622, 2.554, 5.986], [1.327, 7.288, 10.197], [4.951, 0.955, 11.848], [7.2, 7.872, 12.19], [6.201, 0.14, 6.312], [4.479, 6.776, 8.978], [1.172, 7.278, 11.806], [0.583, 1.492, 10.295], [4.22, 1.172, 8.631], [3.196, 0.921, 9.859], [7.399, 4.626, 5.375], [4.439, 8.884, 5.437], [8.222, 4.952, 7.822], [5.248, 6.187, 5.34], [5.579, 1.61, 9.428], [1.017, 6.368, 7.816], [5.783, 4.693, 5.758], [9.318, 7.638, 8.444], [0.438, 5.876, 12.19], [0.159, 4.49, 11.389], [3.27, 9.551, 11.782], [3.415, 0.598, 11.437], [10.146, 0.554, 12.496], [8.778, 4.847, 6.275], [8.196, 9.099, 12.677], [7.301, 9.563, 6.814], [8.658, 9.953, 6.036], [0.558, 3.192, 12.271], [2.846, 7.22, 12.249], [10.303, 7.266, 7.2], [7.465, 1.982, 11.261], [10.142, 0.188, 8.131], [4.367, 7.405, 7.505], [8.192, 3.1, 10.308], [7.586, 9.566, 8.417], [0.325, 8.695, 6.546], [10.347, 1.604, 8.898], [0.586, 2.57, 6.271], [9.101, 4.21, 11.034], [6.732, 8.081, 6.412], [9.415, 9.536, 10.424], [4.293, 7.931, 10.065], [9.174, 9.341, 21.612], [5.675, 6.618, 21.811], [2.176, 8.092, 23.197], [7.387, 4.941, 19.822], [3.917, 1.696, 23.621], [0.422, 0.256, 22.091], [5.668, 4.089, 21.614], [0.422, 5.505, 22.098], [2.158, 5.886, 14.255], [5.677, 8.091, 23.202], [7.495, 7.781, 19.599], [8.97, 2.135, 18.715], [7.423, 0.254, 22.098], [7.527, 2.522, 16.458], [7.421, 1.694, 23.626], [7.625, 10.044, 16.314], [0.425, 9.387, 23.564], [2.173, 6.618, 21.809], [10.73, 1.864, 16.269], [7.404, 1.02, 17.821], [2.172, 1.368, 21.805], [5.623, 7.486, 17.927], [9.169, 2.841, 23.202], [2.156, 9.117, 19.45], [3.982, 0.069, 19.961], [10.638, 5.408, 20.084], [6.159, 3.764, 16.187], [5.712, 4.879, 17.829], [2.169, 2.84, 23.198], [7.428, 9.388, 23.574], [2.218, 7.64, 17.94], [9.489, 10.232, 17.784], [3.925, 6.948, 23.621], [3.898, 8.052, 19.696], [4.296, 5.477, 20.004], [5.464, 3.889, 19.625], [0.447, 1.373, 18.407], [3.828, 6.444, 18.313], [0.422, 1.693, 23.622], [3.923, 5.505, 22.096], [9.174, 6.618, 21.81], [3.989, 1.318, 18.299], [9.309, 3.987, 19.534], [9.172, 1.371, 21.809], [0.634, 6.308, 18.352], [10.811, 8.012, 19.496], [3.927, 9.39, 23.572], [0.426, 6.945, 23.625], [8.722, 7.997, 17.38], [9.088, 9.043, 19.552], [5.68, 9.338, 21.616], [5.673, 1.367, 21.812], [5.968, 2.233, 18.645], [9.176, 8.092, 23.199], [7.422, 5.503, 22.099], [2.198, 5.123, 18.734], [5.51, 10.396, 17.907], [3.922, 0.254, 22.095], [7.413, 4.136, 23.576], [2.179, 9.339, 21.611], [2.195, 0.124, 18.13], [5.669, 2.842, 23.2], [7.467, 10.421, 19.768], [0.349, 0.037, 19.971], [5.664, 9.036, 19.399], [9.164, 4.09, 21.618], [7.427, 6.944, 23.626], [2.17, 4.089, 21.615], [7.36, 6.365, 17.986], [0.415, 4.136, 23.572], [3.918, 4.139, 23.572], [9.218, 5.347, 18.016], [3.625, 2.922, 19.521], [2.183, 3.79, 19.73], [0.749, 2.986, 19.502], [5.392, 3.448, 11.638], [2.066, 5.286, 15.651], [2.269, 2.456, 17.406], [6.283, 4.21, 13.974], [8.96, 9.312, 16.517], [4.42, 5.33, 12.789], [2.48, 1.457, 15.088], [1.643, 2.323, 16.014], [4.687, 2.358, 16.222], [9.891, 9.157, 15.403], [3.863, 2.147, 14.985], [4.124, 2.99, 13.711], [7.137, 5.667, 15.855], [1.733, 3.753, 15.32], [5.05, 3.977, 13.061], [0.852, 5.827, 16.339], [3.193, 6.047, 13.24], [3.418, 5.438, 16.333], [7.121, 5.761, 14.337]]}, "run_times": ["melt and quench of 2 cells with the learned potential PET-MAD, 64 runs (166 atoms): 2,256 to 5,092 s each on 4 vCPUs (AMD EPYC, Intel Xeon).", "r²SCAN relaxation, 126 runs (166 atoms): 120 to 810 s each on 16 vCPUs (AMD EPYC, Intel Xeon).", "HSE06 single point, 4 runs (166 atoms): 592 to 668 s each on 16 vCPUs (AMD EPYC, Intel Xeon)."]}